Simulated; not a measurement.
{"material": "amorphous Lu₀.₉Ga₀.₁O₁.₅ on GaN", "family": "amorphous insulators on GaN and silicon carbide", "design": {"channel": "GaN", "host": "Lu", "guest": "Ga", "share": 0.1, "nitrogen": 0}, "what": "one periodic stack of amorphous Lu₀.₉Ga₀.₁O₁.₅ and GaN(0001), with two interfaces", "formula": "Ga124Lu38H18N120O72", "method": "Quenched from the melt with the learned potential PET-MAD, and partly relaxed in r²SCAN with the channel's inner planes held. The barriers use this stack's line-up, HSE06 edges for the channel, and dielectric-dependent PBE0 edges for the vibrating glass. The channel is two mirrored halves, whose backs are capped with hydrogen and face each other across a gap.", "check_against_measurements": {"summary": "Barriers for holes were compared with 18 photoemission values from three groups, mostly of simple oxides on GaN. A change of insulator within one group's values was 0.63 eV off, against 1.03 eV for predicting no change, but among the metal oxides alone it was hardly better than predicting no change. Barriers for electrons failed the same check (1.6 eV off, no better than no change), and oxynitrides, the interface's own dipole and the other properties are unchecked.", "properties": {"barrier for holes": {"bar": "missed, with an error in a change of 0.63 eV, where 0.5 was allowed and predicting no change gives 1.03", "least_change_taken_as_resolved": "0.65 eV"}}, "failed": {"barrier for electrons": "an error in a change of 1.63 eV, against a bar of 0.50 and 1.60 for predicting no change"}}, "known_limit": "Against 12 measured cases on GaN and SiC, ten of this method's conduction edges were within about 0.8 eV, as often high as low. MgO's was about 3 eV too low, and that of an oxide of Al and Ti 1.5 eV too high. So a change in the barrier for electrons between insulators was no better than predicting none.", "caveats": ["By our own rule, a cell is partly crystallised if its cations' strongest Bragg peak is over half a perfect crystal's. Glassy ones have 0.15 to 0.4 of it, and some lie between.", "The hybrid's gaps of these glasses can miss those of real films by about 2 eV either way. Silica's is 9.9 eV against a measured 8.9 (Afanas'ev and Stesmans, 2000), and MgO's barriers on GaN are 2.3 eV for holes and 0.1 for electrons, against a measured 1.2 and 2.8 (Supardan and colleagues, 2019)."], "quench_ps": 14.1, "partly_crystallised": false, "strongest_bragg_peak_of_the_cations": 0.357, "barriers_ev": {"electrons": 0.781, "holes": 1.52}, "r2scan_gap_at_one_k_point_ev": 2.272, "largest_force_left_ev_angstrom": 0.109, "structure_from_learned_potential": {"lattice_angstrom": [[9.567, 5.524, 0.0], [-9.567, 5.524, 0.0], [0.0, 0.0, 45.006]], "sites_fractional": [["Ga", 0.99, 0.4925, 0.6244], ["Ga", 0.1616, 0.8263, 0.6248], ["Ga", 0.0037, 0.999, 0.621], ["Ga", 0.1685, 0.336, 0.6232], ["Ga", 0.328, 0.6619, 0.6244], ["Ga", 0.333, 0.1761, 0.6239], ["Ga", 0.5085, 0.5025, 0.6226], ["Ga", 0.6644, 0.8311, 0.6226], ["Ga", 0.5006, 0.9961, 0.6241], ["Ga", 0.6618, 0.3252, 0.6217], ["Ga", 0.8339, 0.6612, 0.6211], ["Ga", 0.84, 0.1639, 0.6245], ["N", 0.1617, 0.6611, 0.6098], ["N", 0.3327, 0.0014, 0.6121], ["N", 0.1667, 0.1686, 0.6082], ["N", 0.3375, 0.5013, 0.6097], ["N", 0.4958, 0.8291, 0.6097], ["N", 0.4995, 0.3324, 0.6079], ["N", 0.6699, 0.6693, 0.608], ["N", 0.8332, 0.9967, 0.609], ["N", 0.6691, 0.1594, 0.6097], ["N", 0.8273, 0.4923, 0.6077], ["N", 0.0018, 0.8308, 0.6083], ["N", 0.0001, 0.3318, 0.6093], ["Ga", 0.1659, 0.6658, 0.5663], ["Ga", 0.333, 0.0003, 0.5669], ["Ga", 0.1671, 0.1673, 0.5653], ["Ga", 0.3341, 0.5005, 0.5661], ["Ga", 0.4991, 0.8325, 0.566], ["Ga", 0.4998, 0.3333, 0.5652], ["Ga", 0.667, 0.667, 0.5651], ["Ga", 0.8331, 0.9998, 0.5657], ["Ga", 0.6673, 0.1653, 0.566], ["Ga", 0.8329, 0.4989, 0.5651], ["Ga", 0.0007, 0.833, 0.5653], ["Ga", 1.0, 0.3334, 0.566], ["N", 0.0, 0.5, 0.5515], ["N", 0.1667, 0.8333, 0.5515], ["N", 0.0, 0.0, 0.5515], ["N", 0.1667, 0.3333, 0.5515], ["N", 0.3333, 0.6667, 0.5515], ["N", 0.3333, 0.1667, 0.5515], ["N", 0.5, 0.5, 0.5515], ["N", 0.6667, 0.8333, 0.5515], ["N", 0.5, 0.0, 0.5515], ["N", 0.6667, 0.3333, 0.5515], ["N", 0.8333, 0.6667, 0.5515], ["N", 0.8333, 0.1667, 0.5515], ["Ga", 0.0, 0.5, 0.508], ["Ga", 0.1667, 0.8333, 0.508], ["Ga", 0.0, 0.0, 0.508], ["Ga", 0.1667, 0.3333, 0.508], ["Ga", 0.3333, 0.6667, 0.508], ["Ga", 0.3333, 0.1667, 0.508], ["Ga", 0.5, 0.5, 0.508], ["Ga", 0.6667, 0.8333, 0.508], ["Ga", 0.5, 0.0, 0.508], ["Ga", 0.6667, 0.3333, 0.508], ["Ga", 0.8333, 0.6667, 0.508], ["Ga", 0.8333, 0.1667, 0.508], ["N", 0.1667, 0.6667, 0.4938], ["N", 0.3333, 1.0, 0.4938], ["N", 0.1667, 0.1667, 0.4938], ["N", 0.3333, 0.5, 0.4938], ["N", 0.5, 0.8333, 0.4938], ["N", 0.5, 0.3333, 0.4938], ["N", 0.6667, 0.6667, 0.4938], ["N", 0.8333, 1.0, 0.4938], ["N", 0.6667, 0.1667, 0.4938], ["N", 0.8333, 0.5, 0.4938], ["N", 0.0, 0.8333, 0.4938], ["N", 1.0, 0.3333, 0.4938], ["Ga", 0.1667, 0.6667, 0.4503], ["Ga", 0.3333, 1.0, 0.4503], ["Ga", 0.1667, 0.1667, 0.4503], ["Ga", 0.3333, 0.5, 0.4503], ["Ga", 0.5, 0.8333, 0.4503], ["Ga", 0.5, 0.3333, 0.4503], ["Ga", 0.6667, 0.6667, 0.4503], ["Ga", 0.8333, 1.0, 0.4503], ["Ga", 0.6667, 0.1667, 0.4503], ["Ga", 0.8333, 0.5, 0.4503], ["Ga", 0.0, 0.8333, 0.4503], ["Ga", 1.0, 0.3333, 0.4503], ["N", 0.0, 0.5, 0.4361], ["N", 0.1667, 0.8333, 0.4361], ["N", 0.0, 0.0, 0.4361], ["N", 0.1667, 0.3333, 0.4361], ["N", 0.3333, 0.6667, 0.4361], ["N", 0.3333, 0.1667, 0.4361], ["N", 0.5, 0.5, 0.4361], ["N", 0.6667, 0.8333, 0.4361], ["N", 0.5, 0.0, 0.4361], ["N", 0.6667, 0.3333, 0.4361], ["N", 0.8333, 0.6667, 0.4361], ["N", 0.8333, 0.1667, 0.4361], ["Ga", 0.0, 0.5, 0.3926], ["Ga", 0.1667, 0.8333, 0.3926], ["Ga", 0.0, 0.0, 0.3926], ["Ga", 0.1667, 0.3333, 0.3926], ["Ga", 0.3333, 0.6667, 0.3926], ["Ga", 0.3333, 0.1667, 0.3926], ["Ga", 0.5, 0.5, 0.3926], ["Ga", 0.6667, 0.8333, 0.3926], ["Ga", 0.5, 0.0, 0.3926], ["Ga", 0.6667, 0.3333, 0.3926], ["Ga", 0.8333, 0.6667, 0.3926], ["Ga", 0.8333, 0.1667, 0.3926], ["N", 0.1667, 0.6667, 0.3784], ["N", 0.3333, 1.0, 0.3784], ["N", 0.1667, 0.1667, 0.3784], ["N", 0.3333, 0.5, 0.3784], ["N", 0.5, 0.8333, 0.3784], ["N", 0.5, 0.3333, 0.3784], ["N", 0.6667, 0.6667, 0.3784], ["N", 0.8333, 1.0, 0.3784], ["N", 0.6667, 0.1667, 0.3784], ["N", 0.8333, 0.5, 0.3784], ["N", 0.0, 0.8333, 0.3784], ["N", 1.0, 0.3333, 0.3784], ["H", 0.3333, 1.0, 0.3557], ["H", 0.1667, 0.1667, 0.3557], ["H", 0.3333, 0.5, 0.3557], ["H", 0.5, 0.8333, 0.3557], ["H", 0.6667, 0.6667, 0.3557], ["H", 0.6667, 0.1667, 0.3557], ["H", 0.8333, 0.5, 0.3557], ["H", 0.0, 0.8333, 0.3557], ["H", 1.0, 0.3333, 0.3557], ["Ga", 0.9976, 0.4967, 0.9988], ["Ga", 0.1609, 0.8266, 0.0019], ["Ga", 0.004, 0.0002, 0.0001], ["Ga", 0.1637, 0.332, 0.999], ["Ga", 0.3279, 0.664, 0.0001], ["Ga", 0.3336, 0.1678, 0.0014], ["Ga", 0.4982, 0.5018, 0.0009], ["Ga", 0.6641, 0.8331, 0.002], ["Ga", 0.4943, 0.9985, 0.0006], ["Ga", 0.6653, 0.3327, 0.0012], ["Ga", 0.8305, 0.6661, 0.0016], ["Ga", 0.8303, 0.1639, 0.9991], ["N", 0.1623, 0.6605, 0.0147], ["N", 0.3283, 0.9976, 0.0148], ["N", 0.1666, 0.1683, 0.0142], ["N", 0.3295, 0.4991, 0.0142], ["N", 0.4948, 0.831, 0.0143], ["N", 0.5001, 0.3349, 0.0148], ["N", 0.6639, 0.6663, 0.0152], ["N", 0.835, 0.0002, 0.0138], ["N", 0.6639, 0.1647, 0.0142], ["N", 0.833, 0.499, 0.0141], ["N", 0.997, 0.8317, 0.0154], ["N", 0.9966, 0.3309, 0.0137], ["Ga", 0.1661, 0.6653, 0.0579], ["Ga", 0.3329, 0.9998, 0.058], ["Ga", 0.1666, 0.1672, 0.0577], ["Ga", 0.3326, 0.4998, 0.0576], ["Ga", 0.4989, 0.8328, 0.0578], ["Ga", 0.5002, 0.3337, 0.058], ["Ga", 0.6663, 0.6664, 0.0583], ["Ga", 0.8342, 0.0007, 0.0575], ["Ga", 0.6667, 0.1663, 0.0576], ["Ga", 0.834, 0.5, 0.0577], ["Ga", 0.9997, 0.8334, 0.0582], ["Ga", 0.9997, 0.3332, 0.0572], ["N", 0.0, 0.5, 0.0719], ["N", 0.1667, 0.8333, 0.0719], ["N", 0.0, 0.0, 0.0719], ["N", 0.1667, 0.3333, 0.0719], ["N", 0.3333, 0.6667, 0.0719], ["N", 0.3333, 0.1667, 0.0719], ["N", 0.5, 0.5, 0.0719], ["N", 0.6667, 0.8333, 0.0719], ["N", 0.5, 0.0, 0.0719], ["N", 0.6667, 0.3333, 0.0719], ["N", 0.8333, 0.6667, 0.0719], ["N", 0.8333, 0.1667, 0.0719], ["Ga", 0.0, 0.5, 0.1154], ["Ga", 0.1667, 0.8333, 0.1154], ["Ga", 0.0, 0.0, 0.1154], ["Ga", 0.1667, 0.3333, 0.1154], ["Ga", 0.3333, 0.6667, 0.1154], ["Ga", 0.3333, 0.1667, 0.1154], ["Ga", 0.5, 0.5, 0.1154], ["Ga", 0.6667, 0.8333, 0.1154], ["Ga", 0.5, 0.0, 0.1154], ["Ga", 0.6667, 0.3333, 0.1154], ["Ga", 0.8333, 0.6667, 0.1154], ["Ga", 0.8333, 0.1667, 0.1154], ["N", 0.1667, 0.6667, 0.1296], ["N", 0.3333, 1.0, 0.1296], ["N", 0.1667, 0.1667, 0.1296], ["N", 0.3333, 0.5, 0.1296], ["N", 0.5, 0.8333, 0.1296], ["N", 0.5, 0.3333, 0.1296], ["N", 0.6667, 0.6667, 0.1296], ["N", 0.8333, 1.0, 0.1296], ["N", 0.6667, 0.1667, 0.1296], ["N", 0.8333, 0.5, 0.1296], ["N", 0.0, 0.8333, 0.1296], ["N", 1.0, 0.3333, 0.1296], ["Ga", 0.1667, 0.6667, 0.1731], ["Ga", 0.3333, 1.0, 0.1731], ["Ga", 0.1667, 0.1667, 0.1731], ["Ga", 0.3333, 0.5, 0.1731], ["Ga", 0.5, 0.8333, 0.1731], ["Ga", 0.5, 0.3333, 0.1731], ["Ga", 0.6667, 0.6667, 0.1731], ["Ga", 0.8333, 1.0, 0.1731], ["Ga", 0.6667, 0.1667, 0.1731], ["Ga", 0.8333, 0.5, 0.1731], ["Ga", 0.0, 0.8333, 0.1731], ["Ga", 1.0, 0.3333, 0.1731], ["N", 0.0, 0.5, 0.1873], ["N", 0.1667, 0.8333, 0.1873], ["N", 0.0, 0.0, 0.1873], ["N", 0.1667, 0.3333, 0.1873], ["N", 0.3333, 0.6667, 0.1873], ["N", 0.3333, 0.1667, 0.1873], ["N", 0.5, 0.5, 0.1873], ["N", 0.6667, 0.8333, 0.1873], ["N", 0.5, 0.0, 0.1873], ["N", 0.6667, 0.3333, 0.1873], ["N", 0.8333, 0.6667, 0.1873], ["N", 0.8333, 0.1667, 0.1873], ["Ga", 0.0, 0.5, 0.2308], ["Ga", 0.1667, 0.8333, 0.2308], ["Ga", 0.0, 0.0, 0.2308], ["Ga", 0.1667, 0.3333, 0.2308], ["Ga", 0.3333, 0.6667, 0.2308], ["Ga", 0.3333, 0.1667, 0.2308], ["Ga", 0.5, 0.5, 0.2308], ["Ga", 0.6667, 0.8333, 0.2308], ["Ga", 0.5, 0.0, 0.2308], ["Ga", 0.6667, 0.3333, 0.2308], ["Ga", 0.8333, 0.6667, 0.2308], ["Ga", 0.8333, 0.1667, 0.2308], ["N", 0.1667, 0.6667, 0.2451], ["N", 0.3333, 1.0, 0.2451], ["N", 0.1667, 0.1667, 0.2451], ["N", 0.3333, 0.5, 0.2451], ["N", 0.5, 0.8333, 0.2451], ["N", 0.5, 0.3333, 0.2451], ["N", 0.6667, 0.6667, 0.2451], ["N", 0.8333, 1.0, 0.2451], ["N", 0.6667, 0.1667, 0.2451], ["N", 0.8333, 0.5, 0.2451], ["N", 0.0, 0.8333, 0.2451], ["N", 1.0, 0.3333, 0.2451], ["H", 0.3333, 1.0, 0.2677], ["H", 0.1667, 0.1667, 0.2677], ["H", 0.3333, 0.5, 0.2677], ["H", 0.5, 0.8333, 0.2677], ["H", 0.6667, 0.6667, 0.2677], ["H", 0.6667, 0.1667, 0.2677], ["H", 0.8333, 0.5, 0.2677], ["H", 0.0, 0.8333, 0.2677], ["H", 1.0, 0.3333, 0.2677], ["Lu", 0.4877, 0.9814, 0.7536], ["O", 0.8392, 0.6566, 0.6615], ["O", 0.8176, 0.6663, 0.9606], ["O", 0.1677, 0.8228, 0.6664], ["O", 0.3315, 0.0053, 0.8465], ["Lu", 0.7011, 0.4743, 0.6882], ["Lu", 0.5061, 0.5282, 0.8722], ["O", 0.1483, 0.8051, 0.9617], ["O", 0.6349, 0.993, 0.9056], ["O", 0.4983, 0.4056, 0.7819], ["O", 0.665, 0.3388, 0.9594], ["O", 0.3257, 0.7756, 0.733], ["Lu", 0.8509, 0.6913, 0.869], ["O", 0.5014, 0.3514, 0.8447], ["O", 0.6685, 0.6965, 0.8469], ["Lu", 0.503, 0.8342, 0.936], ["Lu", 0.9926, 0.537, 0.8197], ["O", 0.8185, 0.001, 0.8394], ["O", 0.5186, 0.3948, 0.7202], ["O", 0.1898, 0.1626, 0.8396], ["O", 0.4841, 0.4973, 0.9602], ["O", 0.8566, 0.158, 0.6666], ["Lu", 0.2061, 0.9884, 0.9377], ["Lu", 0.1831, 0.9868, 0.8119], ["O", 0.0404, 0.8577, 0.8484], ["Lu", 0.3275, 0.0167, 0.6808], ["O", 0.0956, 0.4634, 0.7237], ["Lu", 0.8542, 0.1901, 0.813], ["O", 0.5167, 0.2056, 0.9022], ["O", 0.1434, 0.604, 0.7827], ["O", 0.3879, 0.0572, 0.7251], ["Lu", 0.4949, 0.3402, 0.9358], ["Lu", 0.0071, 0.0462, 0.8685], ["Lu", 0.9182, 0.4547, 0.7465], ["O", 0.6779, 0.5111, 0.8983], ["Lu", 0.3438, 0.1793, 0.8736], ["O", 0.9922, 0.4942, 0.9567], ["Lu", 0.6642, 0.378, 0.8011], ["O", 0.1609, 0.0385, 0.8964], ["O", 0.9263, 0.9642, 0.7204], ["Ga", 0.136, 0.4012, 0.8686], ["O", 0.498, 0.9873, 0.6671], ["Ga", 0.1846, 0.7654, 0.7603], ["O", 0.1582, 0.3417, 0.9581], ["O", 0.2083, 0.2456, 0.7242], ["Ga", 0.1903, 0.8411, 0.8686], ["O", 0.4908, 0.9953, 0.9597], ["O", 0.8084, 0.5131, 0.8403], ["Lu", 0.3201, 0.6733, 0.8185], ["Ga", 0.1285, 0.2256, 0.7612], ["Lu", 0.6579, 0.8701, 0.8741], ["O", 0.9621, 0.4832, 0.6642], ["Lu", 0.5063, 0.0229, 0.8209], ["O", 0.2162, 0.3936, 0.7811], ["Lu", 0.3268, 0.496, 0.9325], ["O", 0.3202, 0.6642, 0.9575], ["O", 0.9801, 0.6713, 0.9033], ["O", 0.8535, 0.3632, 0.79], ["O", 0.0873, 0.8441, 0.7775], ["O", 0.8239, 0.168, 0.9581], ["Lu", 0.7895, 0.9867, 0.7491], ["O", 0.0213, 0.9878, 0.959], ["Lu", 0.4041, 0.2273, 0.7497], ["Lu", 0.2765, 0.5589, 0.7498], ["Lu", 0.0359, 0.1626, 0.6884], ["O", 0.8175, 0.3363, 0.9074], ["Lu", 0.8308, 0.5169, 0.9334], ["O", 0.3444, 0.1708, 0.9604], ["Lu", 0.6943, 0.1689, 0.6876], ["O", 0.7486, 0.6645, 0.7163], ["O", 0.6383, 0.2917, 0.6618], ["O", 0.1676, 0.6883, 0.8466], ["Lu", 0.6506, 0.1569, 0.9329], ["O", 0.7548, 0.3345, 0.7182], ["O", 0.6339, 0.985, 0.7208], ["O", 0.1777, 0.3382, 0.6641], ["O", 0.5006, 0.6834, 0.9024], ["O", 0.0077, 0.9978, 0.6619], ["O", 0.3672, 0.3628, 0.9021], ["Lu", 0.3661, 0.3993, 0.6892], ["O", 0.31, 0.4888, 0.8469], ["Lu", 0.9095, 0.7592, 0.7494], ["O", 0.8393, 0.864, 0.8935], ["Lu", 0.6545, 0.8123, 0.8088], ["O", 0.3268, 0.1925, 0.6653], ["Lu", 0.6897, 0.339, 0.8718], ["O", 0.658, 0.0007, 0.7873], ["O", 0.0347, 0.6757, 0.7299], ["Lu", 0.9873, 0.3079, 0.9294], ["O", 0.7515, 0.7988, 0.7696], ["O", 0.1628, 0.5006, 0.9044], ["O", 0.5404, 0.5025, 0.6626], ["O", 0.0113, 0.3741, 0.8387], ["O", 0.4622, 0.6585, 0.7866], ["Lu", 0.4901, 0.7901, 0.6921], ["Lu", 0.1517, 0.6706, 0.9282], ["O", 0.2754, 0.8627, 0.9051], ["Lu", 0.8338, 0.8421, 0.9399], ["O", 0.6585, 0.8254, 0.6644], ["Lu", 0.1236, 0.6241, 0.689], ["O", 0.6818, 0.208, 0.8361], ["O", 0.3422, 0.8722, 0.791], ["O", 0.9481, 0.1539, 0.7725], ["O", 0.7891, 0.5539, 0.7697], ["O", 0.2313, 0.1551, 0.7813], ["O", 0.5059, 0.8385, 0.8388], ["O", 0.6639, 0.8377, 0.9609], ["Lu", 0.5879, 0.5772, 0.7503], ["O", 0.4432, 0.5996, 0.7194], ["Lu", 0.3287, 0.3477, 0.8126], ["Lu", 0.8324, 0.8205, 0.6819], ["O", 0.3163, 0.6597, 0.6659], ["O", 0.5154, 0.1623, 0.7821], ["O", 0.0365, 0.2313, 0.889]]}, "structure_after_r2scan": {"lattice_angstrom": [[9.567, 5.524, 0.0], [-9.567, 5.524, 0.0], [0.0, 0.0, 45.006]], "sites_fractional": [["Ga", 0.9933, 0.4951, 0.6243], ["Ga", 0.1641, 0.8284, 0.6247], ["Ga", 0.0051, 0.9996, 0.6208], ["Ga", 0.17, 0.3374, 0.6231], ["Ga", 0.3304, 0.6635, 0.6245], ["Ga", 0.3341, 0.1783, 0.6237], ["Ga", 0.5095, 0.5031, 0.6223], ["Ga", 0.666, 0.8319, 0.6227], ["Ga", 0.503, 0.9981, 0.6238], ["Ga", 0.6637, 0.3269, 0.6214], ["Ga", 0.8355, 0.6628, 0.6209], ["Ga", 0.8422, 0.1656, 0.6243], ["N", 0.1647, 0.6634, 0.6097], ["N", 0.3347, 0.0033, 0.6118], ["N", 0.1674, 0.17, 0.608], ["N", 0.3391, 0.5027, 0.6096], ["N", 0.4978, 0.8305, 0.6097], ["N", 0.5012, 0.3336, 0.6077], ["N", 0.6713, 0.6704, 0.6079], ["N", 0.8345, 0.9978, 0.609], ["N", 0.6714, 0.1611, 0.6095], ["N", 0.8297, 0.494, 0.6078], ["N", 0.0036, 0.8318, 0.6082], ["N", 0.0019, 0.3335, 0.6092], ["Ga", 0.1662, 0.6661, 0.5664], ["Ga", 0.3333, 0.0006, 0.567], ["Ga", 0.1673, 0.1678, 0.5653], ["Ga", 0.3341, 0.5006, 0.5661], ["Ga", 0.4993, 0.8326, 0.5661], ["Ga", 0.4999, 0.3333, 0.5652], ["Ga", 0.6672, 0.6672, 0.5652], ["Ga", 0.8332, 1.0, 0.5657], ["Ga", 0.6677, 0.1656, 0.566], ["Ga", 0.8332, 0.4991, 0.5652], ["Ga", 0.0009, 0.833, 0.5653], ["Ga", 0.0002, 0.3335, 0.566], ["N", 0.0, 0.5, 0.5515], ["N", 0.1667, 0.8333, 0.5515], ["N", 0.0, 0.0, 0.5515], ["N", 0.1667, 0.3333, 0.5515], ["N", 0.3333, 0.6667, 0.5515], ["N", 0.3333, 0.1667, 0.5515], ["N", 0.5, 0.5, 0.5515], ["N", 0.6667, 0.8333, 0.5515], ["N", 0.5, 0.0, 0.5515], ["N", 0.6667, 0.3333, 0.5515], ["N", 0.8333, 0.6667, 0.5515], ["N", 0.8333, 0.1667, 0.5515], ["Ga", 0.0, 0.5, 0.508], ["Ga", 0.1667, 0.8333, 0.508], ["Ga", 0.0, 0.0, 0.508], ["Ga", 0.1667, 0.3333, 0.508], ["Ga", 0.3333, 0.6667, 0.508], ["Ga", 0.3333, 0.1667, 0.508], ["Ga", 0.5, 0.5, 0.508], ["Ga", 0.6667, 0.8333, 0.508], ["Ga", 0.5, 0.0, 0.508], ["Ga", 0.6667, 0.3333, 0.508], ["Ga", 0.8333, 0.6667, 0.508], ["Ga", 0.8333, 0.1667, 0.508], ["N", 0.1667, 0.6667, 0.4938], ["N", 0.3333, 1.0, 0.4938], ["N", 0.1667, 0.1667, 0.4938], ["N", 0.3333, 0.5, 0.4938], ["N", 0.5, 0.8333, 0.4938], ["N", 0.5, 0.3333, 0.4938], ["N", 0.6667, 0.6667, 0.4938], ["N", 0.8333, 1.0, 0.4938], ["N", 0.6667, 0.1667, 0.4938], ["N", 0.8333, 0.5, 0.4938], ["N", 0.0, 0.8333, 0.4938], ["N", 1.0, 0.3333, 0.4938], ["Ga", 0.1667, 0.6667, 0.4503], ["Ga", 0.3333, 1.0, 0.4503], ["Ga", 0.1667, 0.1667, 0.4503], ["Ga", 0.3333, 0.5, 0.4503], ["Ga", 0.5, 0.8333, 0.4503], ["Ga", 0.5, 0.3333, 0.4503], ["Ga", 0.6667, 0.6667, 0.4503], ["Ga", 0.8333, 1.0, 0.4503], ["Ga", 0.6667, 0.1667, 0.4503], ["Ga", 0.8333, 0.5, 0.4503], ["Ga", 0.0, 0.8333, 0.4503], ["Ga", 1.0, 0.3333, 0.4503], ["N", 0.0, 0.5, 0.4361], ["N", 0.1667, 0.8333, 0.4361], ["N", 0.0, 0.0, 0.4361], ["N", 0.1667, 0.3333, 0.4361], ["N", 0.3333, 0.6667, 0.4361], ["N", 0.3333, 0.1667, 0.4361], ["N", 0.5, 0.5, 0.4361], ["N", 0.6667, 0.8333, 0.4361], ["N", 0.5, 0.0, 0.4361], ["N", 0.6667, 0.3333, 0.4361], ["N", 0.8333, 0.6667, 0.4361], ["N", 0.8333, 0.1667, 0.4361], ["Ga", 0.0, 0.5, 0.3926], ["Ga", 0.1667, 0.8333, 0.3926], ["Ga", 0.0, 0.0, 0.3926], ["Ga", 0.1667, 0.3333, 0.3926], ["Ga", 0.3333, 0.6667, 0.3926], ["Ga", 0.3333, 0.1667, 0.3926], ["Ga", 0.5, 0.5, 0.3926], ["Ga", 0.6667, 0.8333, 0.3926], ["Ga", 0.5, 0.0, 0.3926], ["Ga", 0.6667, 0.3333, 0.3926], ["Ga", 0.8333, 0.6667, 0.3926], ["Ga", 0.8333, 0.1667, 0.3926], ["N", 0.1667, 0.6667, 0.3784], ["N", 0.3333, 1.0, 0.3784], ["N", 0.1667, 0.1667, 0.3784], ["N", 0.3333, 0.5, 0.3784], ["N", 0.5, 0.8333, 0.3784], ["N", 0.5, 0.3333, 0.3784], ["N", 0.6667, 0.6667, 0.3784], ["N", 0.8333, 1.0, 0.3784], ["N", 0.6667, 0.1667, 0.3784], ["N", 0.8333, 0.5, 0.3784], ["N", 0.0, 0.8333, 0.3784], ["N", 1.0, 0.3333, 0.3784], ["H", 0.3333, 1.0, 0.3557], ["H", 0.1667, 0.1667, 0.3557], ["H", 0.3333, 0.5, 0.3557], ["H", 0.5, 0.8333, 0.3557], ["H", 0.6667, 0.6667, 0.3557], ["H", 0.6667, 0.1667, 0.3557], ["H", 0.8333, 0.5, 0.3557], ["H", 0.0, 0.8333, 0.3557], ["H", 1.0, 0.3333, 0.3557], ["Ga", 0.9994, 0.4993, 0.9987], ["Ga", 0.1626, 0.8288, 0.0023], ["Ga", 0.0031, 0.0015, 0.0001], ["Ga", 0.1658, 0.335, 0.9988], ["Ga", 0.3299, 0.6669, 0.9999], ["Ga", 0.3334, 0.1684, 0.0018], ["Ga", 0.4997, 0.5039, 0.001], ["Ga", 0.6626, 0.8348, 0.0016], ["Ga", 0.4966, 0.002, 0.0005], ["Ga", 0.6672, 0.3354, 0.0012], ["Ga", 0.8316, 0.6693, 0.0016], ["Ga", 0.8324, 0.1666, 0.9989], ["N", 0.1639, 0.6624, 0.0148], ["N", 0.3301, 0.9997, 0.015], ["N", 0.1665, 0.1698, 0.0141], ["N", 0.3313, 0.5015, 0.0141], ["N", 0.4954, 0.8339, 0.0145], ["N", 0.5008, 0.3361, 0.0147], ["N", 0.6648, 0.6691, 0.0152], ["N", 0.8345, 0.0014, 0.0137], ["N", 0.6664, 0.1677, 0.0142], ["N", 0.8348, 0.5022, 0.014], ["N", 0.9985, 0.8343, 0.0155], ["N", 0.9985, 0.3334, 0.0136], ["Ga", 0.1662, 0.6654, 0.0578], ["Ga", 0.3332, 1.0, 0.058], ["Ga", 0.1663, 0.1674, 0.0575], ["Ga", 0.3326, 0.5001, 0.0574], ["Ga", 0.4989, 0.8331, 0.0578], ["Ga", 0.5003, 0.3339, 0.058], ["Ga", 0.6664, 0.6669, 0.0581], ["Ga", 0.834, 0.0007, 0.0573], ["Ga", 0.667, 0.1667, 0.0575], ["Ga", 0.8343, 0.5004, 0.0576], ["Ga", 0.9997, 0.8338, 0.0582], ["Ga", 0.9999, 0.3335, 0.057], ["N", 0.0, 0.5, 0.0719], ["N", 0.1667, 0.8333, 0.0719], ["N", 0.0, 0.0, 0.0719], ["N", 0.1667, 0.3333, 0.0719], ["N", 0.3333, 0.6667, 0.0719], ["N", 0.3333, 0.1667, 0.0719], ["N", 0.5, 0.5, 0.0719], ["N", 0.6667, 0.8333, 0.0719], ["N", 0.5, 0.0, 0.0719], ["N", 0.6667, 0.3333, 0.0719], ["N", 0.8333, 0.6667, 0.0719], ["N", 0.8333, 0.1667, 0.0719], ["Ga", 0.0, 0.5, 0.1154], ["Ga", 0.1667, 0.8333, 0.1154], ["Ga", 0.0, 0.0, 0.1154], ["Ga", 0.1667, 0.3333, 0.1154], ["Ga", 0.3333, 0.6667, 0.1154], ["Ga", 0.3333, 0.1667, 0.1154], ["Ga", 0.5, 0.5, 0.1154], ["Ga", 0.6667, 0.8333, 0.1154], ["Ga", 0.5, 0.0, 0.1154], ["Ga", 0.6667, 0.3333, 0.1154], ["Ga", 0.8333, 0.6667, 0.1154], ["Ga", 0.8333, 0.1667, 0.1154], ["N", 0.1667, 0.6667, 0.1296], ["N", 0.3333, 1.0, 0.1296], ["N", 0.1667, 0.1667, 0.1296], ["N", 0.3333, 0.5, 0.1296], ["N", 0.5, 0.8333, 0.1296], ["N", 0.5, 0.3333, 0.1296], ["N", 0.6667, 0.6667, 0.1296], ["N", 0.8333, 1.0, 0.1296], ["N", 0.6667, 0.1667, 0.1296], ["N", 0.8333, 0.5, 0.1296], ["N", 0.0, 0.8333, 0.1296], ["N", 1.0, 0.3333, 0.1296], ["Ga", 0.1667, 0.6667, 0.1731], ["Ga", 0.3333, 1.0, 0.1731], ["Ga", 0.1667, 0.1667, 0.1731], ["Ga", 0.3333, 0.5, 0.1731], ["Ga", 0.5, 0.8333, 0.1731], ["Ga", 0.5, 0.3333, 0.1731], ["Ga", 0.6667, 0.6667, 0.1731], ["Ga", 0.8333, 1.0, 0.1731], ["Ga", 0.6667, 0.1667, 0.1731], ["Ga", 0.8333, 0.5, 0.1731], ["Ga", 0.0, 0.8333, 0.1731], ["Ga", 1.0, 0.3333, 0.1731], ["N", 0.0, 0.5, 0.1873], ["N", 0.1667, 0.8333, 0.1873], ["N", 0.0, 0.0, 0.1873], ["N", 0.1667, 0.3333, 0.1873], ["N", 0.3333, 0.6667, 0.1873], ["N", 0.3333, 0.1667, 0.1873], ["N", 0.5, 0.5, 0.1873], ["N", 0.6667, 0.8333, 0.1873], ["N", 0.5, 0.0, 0.1873], ["N", 0.6667, 0.3333, 0.1873], ["N", 0.8333, 0.6667, 0.1873], ["N", 0.8333, 0.1667, 0.1873], ["Ga", 0.0, 0.5, 0.2308], ["Ga", 0.1667, 0.8333, 0.2308], ["Ga", 0.0, 0.0, 0.2308], ["Ga", 0.1667, 0.3333, 0.2308], ["Ga", 0.3333, 0.6667, 0.2308], ["Ga", 0.3333, 0.1667, 0.2308], ["Ga", 0.5, 0.5, 0.2308], ["Ga", 0.6667, 0.8333, 0.2308], ["Ga", 0.5, 0.0, 0.2308], ["Ga", 0.6667, 0.3333, 0.2308], ["Ga", 0.8333, 0.6667, 0.2308], ["Ga", 0.8333, 0.1667, 0.2308], ["N", 0.1667, 0.6667, 0.2451], ["N", 0.3333, 1.0, 0.2451], ["N", 0.1667, 0.1667, 0.2451], ["N", 0.3333, 0.5, 0.2451], ["N", 0.5, 0.8333, 0.2451], ["N", 0.5, 0.3333, 0.2451], ["N", 0.6667, 0.6667, 0.2451], ["N", 0.8333, 1.0, 0.2451], ["N", 0.6667, 0.1667, 0.2451], ["N", 0.8333, 0.5, 0.2451], ["N", 0.0, 0.8333, 0.2451], ["N", 1.0, 0.3333, 0.2451], ["H", 0.3333, 1.0, 0.2677], ["H", 0.1667, 0.1667, 0.2677], ["H", 0.3333, 0.5, 0.2677], ["H", 0.5, 0.8333, 0.2677], ["H", 0.6667, 0.6667, 0.2677], ["H", 0.6667, 0.1667, 0.2677], ["H", 0.8333, 0.5, 0.2677], ["H", 0.0, 0.8333, 0.2677], ["H", 1.0, 0.3333, 0.2677], ["Lu", 0.4984, 0.9969, 0.7528], ["O", 0.8391, 0.6595, 0.6612], ["O", 0.8183, 0.6724, 0.9609], ["O", 0.1746, 0.8272, 0.6662], ["O", 0.3456, 0.0152, 0.8473], ["Lu", 0.6996, 0.4783, 0.6882], ["Lu", 0.5204, 0.5377, 0.8728], ["O", 0.1526, 0.8098, 0.9622], ["O", 0.6422, 0.0022, 0.9055], ["O", 0.5039, 0.4129, 0.782], ["O", 0.6684, 0.3442, 0.9595], ["O", 0.3383, 0.7882, 0.7345], ["Lu", 0.8615, 0.7042, 0.8695], ["O", 0.5116, 0.3617, 0.8444], ["O", 0.6777, 0.7088, 0.8472], ["Lu", 0.4976, 0.8432, 0.9343], ["Lu", 0.0076, 0.5695, 0.8185], ["O", 0.8301, 0.0162, 0.8391], ["O", 0.5214, 0.404, 0.72], ["O", 0.1996, 0.1665, 0.8389], ["O", 0.4888, 0.4996, 0.9603], ["O", 0.8618, 0.1619, 0.6663], ["Lu", 0.1963, 0.9889, 0.9381], ["Lu", 0.1934, 0.9847, 0.8114], ["O", 0.0532, 0.8652, 0.8496], ["Lu", 0.3337, 0.0238, 0.6803], ["O", 0.1044, 0.4781, 0.7253], ["Lu", 0.8683, 0.2104, 0.8133], ["O", 0.5294, 0.218, 0.9018], ["O", 0.1748, 0.6237, 0.7853], ["O", 0.4081, 0.0765, 0.7233], ["Lu", 0.4927, 0.3366, 0.9369], ["Lu", 0.0176, 0.0556, 0.8677], ["Lu", 0.9215, 0.4676, 0.7461], ["O", 0.6902, 0.5239, 0.8979], ["Lu", 0.356, 0.1892, 0.8735], ["O", 0.9956, 0.4991, 0.9567], ["Lu", 0.6736, 0.3909, 0.801], ["O", 0.1723, 0.0464, 0.8959], ["O", 0.9356, 0.9701, 0.7212], ["Ga", 0.1409, 0.4115, 0.8686], ["O", 0.5037, 0.9922, 0.6665], ["Ga", 0.1942, 0.7758, 0.7625], ["O", 0.1655, 0.3496, 0.9579], ["O", 0.2126, 0.2514, 0.7238], ["Ga", 0.2067, 0.8546, 0.8697], ["O", 0.4993, 0.0071, 0.9598], ["O", 0.819, 0.5278, 0.8403], ["Lu", 0.3306, 0.6676, 0.8222], ["Ga", 0.1345, 0.2306, 0.761], ["Lu", 0.6677, 0.8833, 0.8736], ["O", 0.9737, 0.4915, 0.6642], ["Lu", 0.5168, 0.0359, 0.8199], ["O", 0.2269, 0.3977, 0.781], ["Lu", 0.3361, 0.5048, 0.9323], ["O", 0.3246, 0.6699, 0.9576], ["O", 0.9869, 0.6837, 0.9048], ["O", 0.8703, 0.3846, 0.7899], ["O", 0.0635, 0.8037, 0.786], ["O", 0.8316, 0.1748, 0.958], ["Lu", 0.7972, 0.9972, 0.7492], ["O", 0.0138, 0.9876, 0.9589], ["Lu", 0.4121, 0.2363, 0.7497], ["Lu", 0.2876, 0.5705, 0.7515], ["Lu", 0.0423, 0.1643, 0.6879], ["O", 0.8276, 0.3459, 0.9073], ["Lu", 0.8331, 0.5246, 0.9335], ["O", 0.3393, 0.1686, 0.9607], ["Lu", 0.7008, 0.1757, 0.6875], ["O", 0.7592, 0.67, 0.7168], ["O", 0.6431, 0.2966, 0.6615], ["O", 0.1844, 0.7022, 0.8476], ["Lu", 0.6593, 0.166, 0.9325], ["O", 0.7642, 0.3458, 0.7171], ["O", 0.644, 0.9951, 0.7201], ["O", 0.1804, 0.342, 0.6638], ["O", 0.5087, 0.6931, 0.902], ["O", 0.0105, 0.998, 0.6616], ["O", 0.3772, 0.3713, 0.9023], ["Lu", 0.3687, 0.414, 0.69], ["O", 0.3181, 0.4908, 0.8477], ["Lu", 0.9188, 0.7715, 0.7503], ["O", 0.8484, 0.8771, 0.8933], ["Lu", 0.6637, 0.824, 0.8087], ["O", 0.3276, 0.1961, 0.6648], ["Lu", 0.7034, 0.3514, 0.8714], ["O", 0.6641, 0.0093, 0.7867], ["O", 0.0518, 0.6961, 0.7313], ["Lu", 0.9945, 0.3157, 0.9294], ["O", 0.7578, 0.8085, 0.7694], ["O", 0.1704, 0.5088, 0.9044], ["O", 0.5398, 0.5038, 0.6622], ["O", 0.0272, 0.3987, 0.8377], ["O", 0.4705, 0.6663, 0.7877], ["Lu", 0.4961, 0.7999, 0.6925], ["Lu", 0.1544, 0.6751, 0.9286], ["O", 0.2876, 0.8688, 0.9065], ["Lu", 0.8244, 0.8432, 0.9397], ["O", 0.661, 0.8272, 0.6644], ["Lu", 0.1323, 0.6315, 0.6895], ["O", 0.6926, 0.2214, 0.8352], ["O", 0.3391, 0.914, 0.7887], ["O", 0.955, 0.1656, 0.7725], ["O", 0.7894, 0.5605, 0.7683], ["O", 0.2302, 0.1489, 0.7798], ["O", 0.5138, 0.8506, 0.838], ["O", 0.6557, 0.8402, 0.9606], ["Lu", 0.5969, 0.5857, 0.7508], ["O", 0.4514, 0.6109, 0.7197], ["Lu", 0.3364, 0.3507, 0.813], ["Lu", 0.8353, 0.8235, 0.6824], ["O", 0.323, 0.6643, 0.6662], ["O", 0.537, 0.1824, 0.7806], ["O", 0.0427, 0.2402, 0.888]]}, "definitions": "The barrier for holes is the channel's valence edge less the insulator's, and that for electrons is the insulator's conduction edge less the channel's. By our own rule, the glass's valence edge passes over one filled level for every 20 anions, which in oxides usually puts it 0.2 to 0.7 eV under the highest, and with nitrogen can put it further. Its conduction edge passes over up to as many empty levels that are spread over fewer than ten atoms.", "run_times": ["r²SCAN and HSE06 on the channel's crystal (4 atoms): 11 s on 16 vCPUs (Intel Xeon).", "melt, quench and vibrations of the glass with PET-MAD, 6 runs (100 atoms): 2,247 to 3,230 s each on 4 vCPUs (AMD EPYC).", "r²SCAN relaxation of the glass in the DFT code, 6 runs (100 atoms): 243 to 832 s each on 16 vCPUs (AMD EPYC, Intel Xeon).", "levels of the glass in the DFT code, once with HSE06 and twice with dielectric-dependent PBE0, 6 runs (100 atoms): 797 to 1,416 s each on 16 vCPUs (Intel Xeon).", "melt and quench of the insulator on the channel with PET-MAD, 10 runs (282 atoms): 1,160 to 3,391 s each on 16 vCPUs (AMD EPYC).", "r²SCAN relaxation of the stack in the DFT code, 10 runs (372 atoms): 436 to 831 s each on 16 vCPUs (Intel Xeon)."]}